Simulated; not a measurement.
{"formula": "AsBr5Cl6", "space_group": "P-1", "property": "spin–orbit splittings at the band edges", "method": {"name": "r²SCAN with spin–orbit coupling", "program": "dft", "known_error": "In our tests on 11 semiconductors with no atom heavier than tellurium, r²SCAN's split-off energies were typically 5% under the measured ones (in Carrier and Wei, arXiv:cond-mat/0403409), while its gaps are usually too narrow, and its spin splittings have had only one test against measurement (Sakano et al., arXiv:1205.3005)."}, "notes": ["The bands, and so the gap, were made self-consistent with spin–orbit coupling, with no atom moved.", "The crystal has an inversion, which with time reversal keeps every level twofold, so no band's spins are split.", "Coordinates of k are in the reciprocal axes of the conventional cell.", "The remaining notes are on the crystal's structure and ground state.", "The gap of a halide in r²SCAN+rVV10 is typically 25 to 35% too narrow, by our tests."], "structure": {"cell": {"a": 7.101, "b": 7.249, "c": 7.891, "alpha": 87.17, "beta": 58.1, "gamma": 85.48}, "sites": [["As", "1a", 0, 0, 0], ["Br", "1h", 0.5, 0.5, 0.5], ["Br", "2i", 0.1742, 0.3324, 0.2823], ["Br", "2i", 0.3861, 0.5911, 0.2507], ["Cl", "2i", -0.0275, 0.3006, 0.9401], ["Cl", "2i", 0.0524, 0.9408, 0.6856], ["Cl", "2i", 0.3694, 0.0085, 0.8509]], "relaxed_in": "r²SCAN+rVV10", "starting_structure": "a calculated one from the Alexandria database"}, "values": {"r²SCAN_gap_without_the_coupling_eV": 1.11, "r²SCAN_gap_with_the_coupling_eV": 1.09, "valence_top_at": "near k = (0.42, 0.08, 0.58)", "conduction_bottom_at": "near k = (0.13, 0.08, 0.04)", "valence_spin_splitting_meV": 0, "valence_spin_splitting_coefficient_α_eV_Å": 0, "conduction_spin_splitting_meV": 0, "conduction_spin_splitting_coefficient_α_eV_Å": 0}, "ground_state": {"method": "r²SCAN+rVV10", "program": "dft", "energy_above_hull_meV_per_atom": 39, "magnetic_order": "none"}, "notes_on_the_results": {"notes": ["Without the coupling, neither edge is a threefold level that lies clear of the other bands, so no split-off energy is given."]}, "run_times": {"this_property": ["r²SCAN single point (12 atoms, 36 k-points): 16 s on 4 vCPUs (Intel Xeon).", "r²SCAN single point (12 atoms, 120 k-points): 11 s on 16 vCPUs (Intel Xeon).", "r²SCAN single point with band energies, 2 runs (12 atoms, 36 k-points): 9 s (bands at 140 k-points) and 10 s (bands at 31 k-points) on 16 vCPUs (Intel Xeon).", "r²SCAN single point with band energies, 2 runs (12 atoms, 36 k-points, bands at 15 k-points): 13 to 14 s each on 4 vCPUs (Intel Xeon).", "r²SCAN+SOC single point with band energies (12 atoms, 36 k-points, with a search for the band edges over many further k-points): 15 s on 16 vCPUs (Intel Xeon).", "Together these used 15 vCPU-minutes."]}}